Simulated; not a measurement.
{"material": "amorphous Sb₃₃Ge₃₁Se₃₆", "family": "infrared chalcogenide glasses", "design": {"base": "Ge", "second": "Se", "second_percent": 36, "third": "Sb", "third_percent": 33, "fourth": null, "fourth_percent": 0}, "nominal_atomic_percent": {"Ge": 31.0, "Sb": 33.0, "Se": 36.0}, "method": "One cell of this glass, which learned potentials quenched from the melt and DFT then relaxed. One cell's values scatter about the glass's. The melts were cooled under a load, which was chosen to bring six trial glasses near their measured densities. So fast a quench leaves more disorder than a real glass has, and the composition may really crystallise or unmix. VASP then calculated the cells in r²SCAN+rVV10 at one k-point, without spin. A cell counts as relaxed if no force is over 0.15 eV/Å. A learned potential proposes how the ions follow a strain or a field, and directions in which it slides are pinned. That can leave one cell's modulus a fifth too high. The moduli are Voigt's averages, an upper bound. Neighbours are counted within 0.4 Å of the sum of their covalent radii but not across four-membered rings, and their means are over the atoms. The mean bond length averages each kind of bond's median. The formation energy is from the elements' crystals and molecules, whose runs had their own cutoff and k-meshes, with no correction. The electrons' responses are plain r²SCAN's. The spectrum is of independent electrons on a finer mesh, with the empty bands raised by HSE06's shift. Tauc's line is fitted where α is 100,000 to 400,000 per cm. The index is at 1550 nm, from that spectrum alone. The index leaves out the defects' absorption, below the Tauc gap or under 0.25 eV in r²SCAN. A nearly gapless cell's index can be a fifth from the others'.", "check_against_measurements": {"summary": "Against measurements on chalcogenide films and glasses, this method's mean error, and its root-mean-square error in a change, were: density 3% low and 4% (32 cases, and 1 with no value); Young's modulus 14% low and 20% (32 cases); index 7% high and 11% (18 cases); dielectric constant κ 4% high and 24% (8 cases, and 2 with no value); Tauc gap 22% low and 29% (27 cases). Over amorphous materials of all sorts, they were 1% high and 2% for 50 bond lengths, and 1% high and 13% for 53 coordination numbers. Between like materials the Tauc gap did no better than predicting no change. There were too few cases to judge dielectric constant κ. No formation energy or thermal conductivity was compared.", "properties": {"density": {"bar": "met", "least_change_taken_as_resolved": "10%"}, "Young's modulus": {"bar": "missed, with an error in a change of 20%, against a bar of 13% and 44% for predicting no change", "least_change_taken_as_resolved": "22%"}, "refractive index": {"bar": "missed, with an error in a change of 11%, against a bar of 3.5% and 22% for predicting no change", "least_change_taken_as_resolved": "13%"}, "mean bond length": {"bar": "missed, with an error in a change of 2.7% among films, against a bar of 2% and 22% for predicting no change", "least_change_taken_as_resolved": "4%"}, "mean coordination number": {"bar": "missed, with an error in a change of 13% (15% among films), against a bar of 10% and 69% for predicting no change", "least_change_taken_as_resolved": "17%"}}, "failed": {"Tauc gap, between like materials": "an error in a change of 29%, against a bar of 9% and 24% for predicting no change"}}, "atoms_in_the_cell": {"Ge": 32, "Sb": 34, "Se": 37}, "density_g_per_cm3": 5.314, "youngs_modulus_gpa": 32.883, "mean_coordination": 2.99, "mean_bond_length_angstrom": 2.631, "formation_energy_ev_per_atom": -0.043, "bulk_modulus_gpa": 24.144, "shear_modulus_gpa": 12.916, "failures": [], "structure_from_the_learned_potential": {"cubic_cell_side_angstrom": 14.279, "positions_angstrom": {"Ge": [[5.681, 12.173, 4.544], [3.117, 9.221, 5.481], [13.952, 9.828, 3.725], [4.754, 1.981, 0.548], [5.818, 6.916, 7.239], [13.913, 6.987, 1.5], [11.531, 2.101, 6.989], [3.822, 5.466, 12.629], [6.899, 10.333, 5.632], [0.252, 10.234, 0.454], [10.848, 3.747, 13.036], [11.558, 3.463, 2.27], [3.556, 5.836, 7.28], [4.378, 10.737, 8.683], [12.978, 6.846, 5.173], [8.085, 6.735, 8.375], [10.547, 0.206, 0.617], [3.787, 0.869, 4.528], [6.718, 7.548, 11.682], [0.505, 7.538, 11.715], [11.774, 4.551, 10.858], [12.108, 6.286, 9.127], [8.416, 1.469, 0.102], [4.919, 6.453, 3.488], [11.311, 13.897, 7.154], [8.108, 3.01, 8.009], [10.38, 7.049, 7.481], [5.731, 7.704, 14.141], [1.596, 3.451, 2.829], [5.13, 9.266, 6.886], [4.756, 4.387, 1.949], [11.735, 2.465, 9.48]], "Sb": [[9.723, 8.705, 13.546], [13.589, 4.464, 3.839], [12.267, 1.426, 13.252], [14.254, 5.3, 7.82], [1.194, 1.121, 1.593], [1.459, 12.117, 13.243], [10.907, 0.498, 3.266], [10.825, 11.928, 4.009], [4.324, 9.472, 11.024], [12.701, 10.577, 8.3], [1.87, 7.184, 8.913], [8.514, 12.134, 12.225], [10.412, 10.212, 11.109], [0.97, 9.316, 7.19], [2.603, 6.684, 4.819], [5.306, 1.944, 11.379], [6.017, 0.27, 5.825], [1.566, 10.17, 11.135], [10.838, 9.441, 6.474], [10.023, 0.749, 10.723], [7.898, 0.589, 3.512], [2.033, 13.403, 5.507], [6.646, 12.675, 2.08], [3.93, 13.974, 10.156], [10.601, 11.897, 14.215], [3.202, 11.37, 3.805], [4.173, 3.441, 8.711], [1.029, 3.508, 9.879], [5.133, 11.939, 12.128], [8.625, 10.99, 7.589], [1.856, 11.658, 8.641], [14.073, 0.168, 3.952], [13.987, 2.463, 5.85], [7.829, 8.638, 3.779]], "Se": [[13.02, 12.471, 6.325], [9.408, 2.671, 6.037], [7.859, 8.706, 9.751], [8.62, 4.695, 9.615], [12.818, 8.208, 10.307], [2.47, 5.049, 1.33], [8.808, 11.111, 2.483], [1.417, 8.834, 2.1], [5.31, 5.874, 10.622], [13.219, 8.443, 13.792], [12.325, 11.824, 12.25], [5.75, 12.704, 8.718], [8.586, 3.071, 12.623], [13.288, 11.572, 2.024], [6.805, 6.336, 5.07], [9.298, 13.05, 5.995], [3.998, 0.187, 2.187], [6.095, 3.454, 6.896], [3.761, 11.664, 0.031], [2.999, 1.308, 7.929], [3.149, 1.766, 12.874], [13.48, 2.78, 0.798], [6.387, 0.399, 13.594], [7.445, 10.096, 13.527], [3.389, 7.782, 13.599], [5.48, 8.691, 2.553], [11.081, 5.266, 0.602], [5.882, 5.167, 14.172], [10.816, 5.742, 5.552], [13.992, 4.595, 11.849], [3.062, 3.16, 4.73], [8.845, 6.56, 12.417], [7.696, 2.684, 2.039], [13.855, 1.375, 9.599], [12.223, 8.093, 3.049], [11.217, 13.075, 9.349], [7.894, 0.974, 9.234]]}}, "structure_relaxed_by_dft": {"cubic_cell_side_angstrom": 14.314, "positions_angstrom": {"Ge": [[5.763, 12.193, 4.615], [3.178, 9.323, 5.449], [14.165, 9.935, 3.672], [4.833, 1.941, 0.491], [5.629, 6.834, 7.164], [14.143, 7.085, 1.538], [11.487, 2.148, 7.063], [3.727, 5.556, 12.432], [6.924, 10.355, 5.825], [0.195, 10.278, 0.324], [10.843, 3.826, 13.093], [11.528, 3.474, 2.305], [3.354, 5.61, 6.921], [4.367, 10.729, 8.782], [13.02, 6.839, 5.191], [7.959, 6.696, 8.334], [10.612, 0.257, 0.655], [3.852, 0.965, 4.466], [6.714, 7.607, 11.74], [0.574, 7.245, 11.603], [11.813, 4.627, 10.94], [12.072, 6.282, 9.135], [8.486, 1.529, 0.22], [4.924, 6.737, 3.204], [11.304, 13.948, 7.294], [8.031, 2.984, 8.105], [10.309, 6.987, 7.457], [5.936, 7.439, 14.275], [1.672, 3.487, 2.734], [5.106, 9.249, 6.972], [4.835, 4.425, 1.79], [11.663, 2.529, 9.56]], "Sb": [[9.769, 8.605, 13.626], [13.647, 4.48, 3.801], [12.283, 1.52, 13.318], [14.196, 5.235, 7.795], [1.242, 1.125, 1.57], [1.375, 12.156, 13.133], [10.994, 0.475, 3.34], [10.933, 11.936, 4.075], [4.35, 9.532, 11.181], [12.788, 10.529, 8.157], [1.86, 7.065, 8.777], [8.602, 12.041, 12.236], [10.535, 10.134, 11.208], [1.032, 9.336, 7.193], [2.58, 6.908, 4.545], [5.467, 1.851, 11.238], [6.089, 0.298, 5.795], [1.547, 10.098, 11.149], [10.75, 9.403, 6.458], [10.018, 0.768, 10.827], [7.96, 0.572, 3.541], [2.098, 13.6, 5.623], [6.737, 12.61, 2.142], [3.958, 13.877, 10.441], [10.652, 11.96, 14.264], [3.244, 11.533, 3.917], [4.164, 3.482, 9.117], [1.047, 3.299, 9.745], [5.172, 12.022, 12.34], [8.672, 10.973, 7.798], [1.84, 11.636, 8.714], [14.216, 0.231, 3.967], [14.008, 2.51, 5.867], [7.832, 8.7, 3.91]], "Se": [[13.057, 12.572, 6.387], [9.319, 2.732, 6.123], [7.934, 8.698, 9.725], [8.587, 4.679, 9.658], [12.96, 8.174, 10.269], [2.5, 5.024, 1.142], [8.892, 11.121, 2.552], [1.537, 9.006, 1.948], [5.274, 6.073, 10.461], [13.335, 8.347, 13.788], [12.417, 11.76, 12.313], [5.677, 12.736, 8.736], [8.624, 3.024, 12.663], [13.344, 11.615, 1.971], [6.678, 6.359, 4.949], [9.362, 12.994, 6.064], [3.879, 0.172, 2.188], [5.929, 3.442, 7.149], [3.606, 11.775, 0.073], [2.519, 1.72, 8.064], [3.307, 1.738, 12.837], [13.494, 2.83, 0.868], [6.554, 0.32, 13.905], [7.514, 10.061, 13.58], [3.597, 7.799, 13.65], [5.545, 9.151, 2.748], [11.014, 5.285, 0.667], [5.789, 4.898, 13.849], [10.783, 5.803, 5.434], [13.988, 4.783, 11.927], [3.149, 3.269, 4.636], [8.875, 6.535, 12.372], [7.758, 2.754, 2.171], [13.71, 1.279, 9.674], [12.409, 8.181, 3.104], [11.182, 13.085, 9.49], [7.932, 0.882, 9.248]]}}, "run_times": ["melt and quench on a learned NEP in LAMMPS, and an anneal on PET-MAD-S 1.6, 6 runs (97 to 103 atoms): 792 to 976 s each on 4 vCPUs (AMD EPYC, Intel Xeon).", "r²SCAN+rVV10 relaxation in VASP, 6 runs (97 to 103 atoms): 463 to 901 s each on 16 vCPUs (AMD EPYC, Intel Xeon).", "r²SCAN response to a field in VASP, with no result, 3 runs: 62 to 9,658 s each on 16 vCPUs (AMD EPYC).", "r²SCAN+rVV10 elastic constants in VASP, 6 runs (97 to 103 atoms): 694 to 1,310 s each on 16 vCPUs (AMD EPYC).", "HSE06 levels in VASP, 4 runs (97 to 103 atoms): 150 to 316 s each on 16 vCPUs (AMD EPYC, Intel Xeon).", "r²SCAN optical spectrum in VASP, 4 runs (97 to 103 atoms): 367 to 705 s each on 16 vCPUs (AMD EPYC, Intel Xeon).", "r²SCAN response to a field in VASP (103 atoms): 2,092 s on 16 vCPUs (Intel Xeon).", "r²SCAN+rVV10 force constants in VASP (103 atoms): 703 s on 16 vCPUs (AMD EPYC)."]}